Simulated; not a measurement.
{"formula": "CrAsS4", "space_group": "C2/m", "property": "refractive index and optical absorption", "method": {"name": "r²SCAN+rVV10 by independent particles, moved to HSE06's gap, without excitons, local fields, phonons or spin–orbit coupling", "program": "dft", "known_error": "We have no test on magnets, and in our tests on 54 other crystals with direct gaps over 1.2 eV, it missed the refractive index measured below the gap by 3% on average."}, "notes": ["HSE06 can open a false gap in a magnetic chalcogenide, pnictide or intermetallic compound of V, Cr, Fe, Co or Ni that is really a metal, or make a real gap far too wide: in one of our tests three times the measured one.", "The onsets share the error of HSE06's gap. In our tests on 44 magnetic insulators of 3d metals, HSE06 missed the measured gap, mostly an edge of absorption, by 0.7 eV on average, and was usually too wide.", "The remaining notes are on the crystal's structure and ground state.", "r²SCAN+rVV10 can choose the wrong magnetic order, or give one to a crystal that really has none."], "caution": "Some of these results are doubtful; see the notes after them.", "structure": {"cell": {"a": 13.147, "b": 3.391, "c": 5.934, "beta": 118.87}, "sites": [["Cr", "2a", 0, 0, 0], ["As", "2d", 0, 0.5, 0.5], ["S", "4i", 0.1191, 0, 0.4508], ["S", "4i", 0.3852, 0, 0.052]], "relaxed_in": "r²SCAN+rVV10", "starting_structure": "a calculated one from the Alexandria database"}, "values": {"refractive_index_at_long_wavelengths": 3.53, "electronic_permittivity": 12.5, "refractive_index_at_589_nm": 3.21, "refractive_index_at_589_nm_by_polarisation": {"at 9° from c": 3.36, "nearly perpendicular to the bc plane": 2.95, "nearly perpendicular to the ac plane": 3.63}, "birefringence_at_long_wavelengths": 0.837, "birefringence_at_589_nm": 0.675, "abbe_number": null, "onset_of_direct_absorption_at_1_per_μm_eV": 0.72, "onset_above_band_gap_eV": 0.09, "onset_of_direct_absorption_at_10_per_μm_eV": 1.59, "direct_absorption_at_589_nm_per_μm": 33, "efficiency_of_an_ideal_solar_cell_0.5_μm_thick_by_direct_absorption_percent": 18.9}, "ground_state": {"method": "r²SCAN+rVV10", "program": "dft", "energy_above_hull_meV_per_atom": 67, "magnetic_order": "antiferromagnetic"}, "notes_on_the_results": {"notes": ["Every transition is moved up by 0.33 eV, which makes the least direct gap 0.63 eV, as in HSE06. That is also its band gap.", "The transition across r²SCAN+rVV10's least direct gap is weak: its Kane energy 2|p|²/m is 0.11 eV, as a mean over polarisations. The first transition at that point whose mean Kane energy is 1 eV or more lies 2.66 eV higher.", "Some polarisation reaches 1 per μm at 0.67 eV, and at 0.84 eV all of them do, a spread of 0.17 eV. The first polarisation lies at 11° from b and the last at 25° from a, 61° apart.", "Up to 8 eV, the mean ε₂, smoothed by 0.1 eV, has peaks of 12 at 2.0 eV and 13 at 5.2 eV.", "Light of 589 nm lies above the direct gap, so the index there is the real part of a complex one, which we haven't tested and which can change fast with the wavelength. The mean index doesn't rise from 656 nm to 486, where it is 4.26 and 3.15, so it has no Abbe number.", "Sunlight (AM1.5G) offers 61.4 mA/cm² above the band gap of 0.63 eV, of which a film 500 nm thick on a mirror, with no reflection at its front, absorbs 57.9. With only the radiative loss of a perfect absorber with that gap, a film's efficiency would be 18.9%. That is as uncertain as the absorption near the edge.", "The shift exceeds the gap that it corrects, so the strength of the absorption near the edge is uncertain. Where that absorption is strong, the index is uncertain too, even at long wavelengths. In a magnet one shift for all transitions is crude, and those within an ion's own shell, which colour many such crystals, are missing. Local fields would lower the index and the absorption most for light polarised perpendicular to its layers. In our tests on four layered semiconductors, that index less the one within the layers was 0.2 to 0.6 too high, so a large birefringence may be half the real one, and a small one many times too small or of the wrong sign.", "The remaining notes are on the crystal's structure and ground state.", "Against the structure on which the magnetic orders were first compared, the lowest one's relaxation strains the crystal by up to 2.4%.", "Calculated moments can open a gap as narrow as this crystal's in one that is really a metal, as r²SCAN's do in TaSe₂, though a real gap may also be wider."]}, "run_times": {"this_property": ["HSE06 single point with band energies, 3 runs (12 atoms, 36 k-points, spin-polarised): from 29 s (bands at 7 k-points) to 38 s (bands at 11 k-points) on 16 vCPUs (AMD EPYC), summing to 1.7 min.", "PBEsol+U single point, 6 runs (12 atoms, 3×3×3 k-mesh, spin-polarised): 7 to 10 s each on 4 vCPUs (AMD EPYC), summing to 50 s.", "PBEsol+U search for the lowest filling of the orbitals (12 atoms, 3×3×3 k-mesh, spin-polarised, light settings): 20 s on 4 vCPUs (AMD EPYC).", "r²SCAN+rVV10 single point with independent-particle optics (12 atoms, 6×6×6 k-mesh, 109 bands, k·p interpolation between the k-points, spin-polarised): 51 s on 16 vCPUs (AMD EPYC).", "r²SCAN+rVV10 single point with independent-particle optics (12 atoms, 6×6×6 k-mesh, 1 k-point for the optics, 25 empty bands, spin-polarised): 38 s on 16 vCPUs (AMD EPYC).", "Together these used 56 vCPU-minutes."]}}